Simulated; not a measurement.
{"formula": "VAs3O9", "space_group": "Cc", "property": "band gap and magnetic moments under pressure", "method": {"name": "r²SCAN+U (U = 1 eV on V), from cells of slightly less and more volume with the shape and atoms relaxed, at 0 K", "program": "dft", "known_error": "In our tests of r²SCAN on nine mostly stiff crystals without moments, the gap's dE/d ln V was on average 1.0 eV from the measured one and its dE/dP 7 meV per GPa, though a soft crystal's error per GPa can be many times that, and those tests say nothing of a magnet's slopes."}, "notes": ["The remaining notes are on the crystal's structure and ground state.", "In our tests on oxides, the gap in r²SCAN with a U missed measured ones by 0.5 eV on average, and was about as often too wide as too narrow.", "r²SCAN+U can choose the wrong magnetic order, or give one to a crystal that really has none."], "caution": "Some of these results are doubtful; see the notes after them.", "values": {"gap_slope_with_pressure_meV_per_GPa": -6.6, "gap_slope_with_log_volume_eV": 0.31, "least_direct_gap_slope_with_log_volume_eV": 0.21, "log_moment_slope_with_log_volume": 0.03, "hydrostatic_bulk_modulus_GPa": 47.7}, "structure": {"cell": {"a": 13.674, "b": 6.703, "c": 9.807, "beta": 127.45}, "sites": [["V", "4a", 0, 0.2334, 0], ["As", "4a", 0.1306, 0.4193, 0.8174], ["As", "4a", 0.2605, 0.0446, 0.7709], ["As", "4a", 0.3684, 0.3974, 0.6806], ["O", "4a", 0.0184, 0.3356, 0.8185], ["O", "4a", 0.0993, 0.4659, 0.1458], ["O", "4a", 0.1371, 0.0359, 0.0849], ["O", "4a", 0.2215, 0.4155, 0.4867], ["O", "4a", 0.2352, 0.2272, 0.8732], ["O", "4a", 0.35, 0.1132, 0.4276], ["O", "4a", 0.3558, 0.1563, 0.7323], ["O", "4a", 0.3766, 0.4541, 0.3209], ["O", "4a", 0.4851, 0.3945, 0.6724]], "relaxed_in": "r²SCAN+U (U = 1 eV on V)", "starting_structure": "a calculated one from the Alexandria database"}, "ground_state": {"method": "r²SCAN+U", "program": "dft", "energy_above_hull_meV_per_atom": 34, "band_gap_eV": 1.82, "magnetic_order": "antiferromagnetic"}, "notes_on_the_results": {"notes": ["With 2% less and more volume (steps of 0.02 in ln V), and the shape and atoms relaxed, in the same magnetic order, the pressure changes by +0.97 and −0.93 GPa, which is a bulk modulus of 47.7 GPa. Each 1% of volume changes a by 0.34%, b by 0.14% and c by 0.38%, and the angles too.", "The r²SCAN+U gap changes by −5 meV when squeezed and by +7 meV when stretched, so dE/d ln V is 0.31 eV and dE/dP is −6.6 meV per GPa.", "The least direct gap changes by −3 meV when squeezed and by +5 meV when stretched, so its dE/d ln V is 0.21 eV and its dE/dP is −4.5 meV per GPa.", "The integral of the spin density's size, which is 0.16 μB per atom, changes by −0.06% when squeezed and by +0.04% when stretched, so d ln m/d ln V is 0.03.", "A slope of under 1 eV in the volume is within the method's error, so even its sign is unsure."]}, "run_times": {"this_property": ["r²SCAN+U relaxation in a fixed cell, 7 runs (26 atoms, 120 k-points, spin-polarised): from 2.3 min (3 steps) to 5.8 min (6 steps) on 16 vCPUs (AMD EPYC), summing to 28 min.", "r²SCAN+U single point with band energies, 3 runs (26 atoms, 120 k-points, bands at 79 k-points, spin-polarised): 87 s to 1.7 min each on 16 vCPUs (AMD EPYC), summing to 4.8 min.", "Together these used 8.8 vCPU-hours."]}}